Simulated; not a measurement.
{"formula": "Sc2MgAu4In", "space_group": "R-3m", "property": "plasma frequency and Fermi velocity", "method": {"name": "r²SCAN", "program": "The DFT code and BoltzTraP2 26.3.1", "known_error": "In our tests on 28 metals, its plasma frequencies missed the measured ones by 13% in the median and were mostly too high, most of all in the magnets Fe and FeSn, at 1.7 and 2.6 times the measured."}, "notes": ["BoltzTraP2 interpolated the bands from 1030 irreducible k-points. The sums over the Fermi surface are at 300 K, without spin–orbit coupling. The plasma frequency is Drude's, unscreened. All electrons are taken to have one mean free path λ, which isn't calculated. Correlations that make electrons heavier are left out."], "values": {"plasma_frequency_eV": 4.6, "rms_fermi_velocity_1e5_m_per_s": 6.04, "resistivity_times_mean_free_path_1e-16_ohm_m2": 15.3, "lowest_plasma_frequency_eV": 4.48, "highest_plasma_frequency_eV": 4.67, "resistivity_times_mean_free_path_along_best_axis_1e-16_ohm_m2": 15.0, "resistivity_times_mean_free_path_along_worst_axis_1e-16_ohm_m2": 15.9}, "structure": {"cell": {"a": 4.726, "c": 23.285}, "sites": [["Sc", "6c", 0, 0, 0.2482], ["Mg", "3a", 0, 0, 0], ["Au", "6c", 0, 0, 0.1198], ["Au", "6c", 0, 0, 0.3703], ["In", "3b", 0, 0, 0.5]], "relaxed_in": "r²SCAN", "starting_structure": "a calculated one from the Alexandria database"}, "ground_state": {"method": "r²SCAN", "program": "dft", "energy_above_hull_meV_per_atom": 17, "magnetic_order": "none"}, "notes_on_the_results": {"notes": ["The plasma frequency is 4.67 eV in the ab plane and 4.48 along c, with a root mean square of 4.60. On their own k-mesh, these sums have 0.42 states per eV and atom at the Fermi level.", "The resistivity times λ is 15.0 × 10⁻¹⁶ Ω m² in the ab plane and 15.9 along c, with a harmonic mean of 15.3."]}, "run_times": {"this_property": ["r²SCAN single point with band energies, 2 runs (8 atoms, 338 k-points): 17 s (bands at 58 k-points) and 23 s (bands at 144 k-points) on 4 vCPUs (AMD EPYC).", "r²SCAN single point with band energies, 5 runs (8 atoms, 338 k-points): from 13 s (bands at 320 k-points) to 22 s (bands at 1,030 k-points) on 16 vCPUs (AMD EPYC), summing to 83 s.", "BoltzTraP2, band interpolation and Boltzmann transport, 4 runs (8 atoms): from 7 s (6 bands, 58 irreducible k-points) to 11 s (7 bands, 1,030 irreducible k-points) on 4 vCPUs (AMD EPYC), summing to 37 s.", "Together these used 27 vCPU-minutes."]}}